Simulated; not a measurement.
{"property": "migration barrier, by several methods", "host": "ZnS", "host_structure": "zinc-blende", "defect": "interstitial Zr", "charge": 2, "unpaired_electrons": 0, "definition": "The highest point of the lowest path that was found on which the guest can travel without end in at least one direction, counted from the defect's lowest form (a form is a relaxed local minimum), at a fixed charge and spin. As for diffusion in equilibrium, the path needn't pass through that form, though a guest that starts there has to get out of it first. The guest may take a host atom's site while that atom stays beside it (within 3.3 Å for the lowest form, unless the path has a lower one, and about 4.7 Å on the way, or 0.3 Å more in the larger cell). It leaves out the energy to form the defect, and any trapping at others. That path is r²SCAN's, for travel in all three dimensions. A rough first look in r²SCAN tried the charges +4, +3, +2, +1 and 0. This one was taken as the lowest of those over part of the gap. It needn't be the stable one at a given Fermi level.", "in_every_method": "The structures are r²SCAN's, in fixed supercells on the host's r²SCAN lattice, and the other methods' values are at those. A method shares the doubts of those that it builds on. There is no zero-point, thermal or spin–orbit term, and the two functionals have no added dispersion term. The values are for supercells with no spin polarisation, and a state with opposite moments on two parts of the defect can be lower. A charged cell has a uniform background, and no correction, which would nearly cancel in a barrier.", "check_against_measurements": "Only the two functionals were set against measurements of anything like this defect. The search can miss a lower form or path, which no later method would mend, and a measured barrier can include trapping or be along a harder direction.", "methods": [{"method": "r²SCAN", "program": "dft", "how": "Plane-wave PAW DFT, on the host's r²SCAN lattice, with the supercell fixed and all atoms free. Forms were relaxed from many starts and joined by climbing-image elastic bands, in r²SCAN at 420 eV, in 64 sites with 2×2×2 k-points. The search then went on from its low forms and hops in 216 sites with one mean-value k-point. In all it took 165 relaxations and 97 bands in r²SCAN. r²SCAN's barrier is from single points on the deciding structures, at 520 eV with 2×2×2 k-points. Those runs were made earlier, and aren't among the times below.", "known_error": "It missed 10 loosely measured barriers of interstitials, most in nitrides, by 0.43 eV on average (at worst 1.15 too low).", "barrier_eV": 0.74}, {"method": "HSE06", "program": "dft", "how": "r²SCAN's value, plus the change from r²SCAN to HSE06 in self-consistent single points, in 64 sites at 520 eV with 2×2×2 k-points.", "known_error": "With its own structures it did about as well as r²SCAN on those.", "barrier_eV": 0.81}, {"method": "RPA+ on r²SCAN's orbitals", "program": "dft", "how": "r²SCAN's value, plus the change from r²SCAN to exact exchange with random-phase correlation and a local short-range correction, evaluated once on r²SCAN's orbitals. That is for the whole cell of 64 sites at 500 eV, without the cores' correlation, at the one k-point (½, ½, 0).", "known_error": "It wasn't checked on this sort of defect, and was no nearer than r²SCAN to other guests' measured barriers. Another k-point moved its change by up to 0.24 eV in a test with a small gap, and by 0.03 or less in four others.", "barrier_eV": 0.78, "each_run_with_its_scf": ["22.2 minutes on 32 vCPUs, with 20 GiB", "18.1 minutes on 32 vCPUs, with 20 GiB"]}, {"method": "RPA+ on HSE06's orbitals", "program": "dft", "how": "HSE06's value, plus the change from HSE06 to exact exchange with random-phase correlation and a local short-range correction, evaluated once on HSE06's orbitals. That is for the whole cell of 64 sites at 500 eV, without the cores' correlation, at the one k-point (½, ½, 0).", "known_error": "It wasn't checked on this sort of defect, and was no nearer than r²SCAN to other guests' measured barriers. Other k-points moved its change by up to 0.05 eV in five hops in Si and Ge.", "barrier_eV": 0.78, "each_run_with_its_scf": ["31.4 minutes on 32 vCPUs, with 26 GiB", "41.6 minutes on 32 vCPUs, with 25 GiB"]}, {"method": "CCSD(T) embedded in RPA+", "program": "dft", "how": "The value in RPA+ on HSE06's orbitals, plus the change when coupled cluster with singles, doubles and perturbative triples replaces it for a region around the defect, in the same cell and at the same k-point. It keeps about 8 to 11 virtual natural orbitals for each occupied one, with an MP2 correction for more. The rest of the crystal stays in RPA+.", "known_error": "It wasn't checked on this sort of defect, and was no nearer than r²SCAN to other guests' measured barriers. A larger region or more virtual orbitals moved it by up to 0.03 eV in five simple closed-shell hops.", "why_null": "It wasn't run, since a region of whole shells, with all the nearest neighbours of the atoms that change, would have over about 48 occupied orbitals, the limit that was set for these machines' memory.", "barrier_eV": null}], "structures": {"about": "r²SCAN's places in the smaller cell, in Å, of the atoms near the change, at the minimum and then at the saddle, where like atoms are paired by nearness. The saddle needn't lie beside the minimum, so the arrows needn't show a single hop, and an atom's periodic image may be nearer to the guest than the place that is shown.", "unit_cell_ang": [[5.389, 0.0, 0.0], [0.0, 5.389, 0.0], [0.0, 0.0, 5.389]], "supercell_ang": [[0.0, -10.778, 0.0], [-10.778, 0.0, 0.0], [0.0, 0.0, -10.778]], "atoms": ["Zr 0.00 0.00 0.00 → 0.09 -0.57 -0.57", "Zn 1.44 -1.45 -1.44 → -0.04 -2.41 -2.40", "S 2.68 -2.68 -2.68 → 2.40 -2.33 -2.34", "S -0.54 0.54 -2.39 → -0.56 0.64 -2.60", "S -0.53 -2.39 0.54 → -0.56 -2.59 0.64", "Zn 0.97 -3.79 -3.79 → 1.35 -3.84 -3.85", "S 2.39 0.54 0.53 → 2.29 0.31 0.31", "S -0.35 -5.03 -2.33 → -0.29 -4.97 -2.37", "S -0.35 -2.33 -5.03 → -0.29 -2.37 -4.98", "Zn -1.75 -3.72 -1.03 → -1.86 -3.79 -0.98", "Zn -1.75 -1.02 -3.72 → -1.85 -0.97 -3.79", "Zn -1.92 -1.09 1.93 → -1.77 -1.04 1.96", "Zn 1.10 1.93 1.92 → 1.03 1.72 1.72", "Zn -1.92 1.93 -1.09 → -1.77 1.96 -1.05", "S -2.97 0.33 0.33 → -2.82 0.28 0.28", "S -0.33 0.33 2.98 → -0.31 0.35 3.08", "S -0.33 2.98 0.33 → -0.31 3.08 0.35", "S -3.05 -2.35 -2.35 → -3.10 -2.38 -2.38"]}, "run_times": ["r²SCAN single point, in the DFT code, 2 runs (65 atoms): 18 to 20 s each on 16 vCPUs (AMD EPYC).", "HSE06 single point, in the DFT code, 2 runs (65 atoms): 115 to 120 s each on 16 vCPUs (AMD EPYC).", "RPA+ single point on r²SCAN's orbitals, in the DFT code, 2 runs (65 atoms): 1,089 to 1,336 s each on 32 vCPUs (Intel Xeon).", "RPA+ single point on HSE06's orbitals, in the DFT code, 2 runs (65 atoms): 1,884 to 2,497 s each on 32 vCPUs (Intel Xeon)."]}